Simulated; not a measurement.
{"material": "amorphous SiO₂/largely crystalline HfO₂ with an oxide layer of Ta, at 3.6×10¹⁴ cations/cm²", "family": "thinner and thicker dipole layers between amorphous silica and largely crystalline hafnia", "design": {"dopant": "Ta", "codopant": null, "share": 50, "cations": 4}, "added_cations_1e14_per_cm2": {"Ta": 3.63}, "method": "Learned potentials made this structure. NEP89 quenched the two films, and PET-MAD relaxed them, and then, with every mass set to 25 u, melted the middle of the stack at 5000 K, held it at 3200 K for 4.5 ps, cooled it to 1400 K in 9 ps and then to 100 K, and relaxed it. r²SCAN at 500 eV (PAW, Γ point, dipole correction) then relaxed it for up to 12 steps, towards 0.12 eV/Å. Atoms tagged 0 stayed where the potentials put them, and those tagged 2 moved as one body. The undoped stacks' and crystalline oxides' values were calculated beforehand in the DFT code, with the same PAW files. A threshold shift is the vacuum step of a blank, which is the same stack with a layer of HfO₂, less this stack's. The blank's layer has as many cations as this one. What HSE06 adds to the blank is taken from a blank with eight. No cell was tested for whether bonds still join the silica to the hafnia.", "check_against_measurements": "At this dose the method failed its check. With La, Al and Y, mean shifts from the blank were 0.165 V off, where predicting no shift gives 0.166, though the three came out in the measured order. From the stack with no layer, which wasn't the check's zero, they were 0.05 V off. The measured values were interpolated or scaled from other doses, and the other elements and quantities are unchecked at this one. Measured with Ta alone, in other stacks: about +0.1 V from a cap of unknown dose (Sato et al., VLSI Symposium 2008).", "limits": "There is no silicon channel, gate metal or fixed charge, and the layer was put at the interface by hand. The potentials have no explicit long-range electrostatics. PET-MAD's energies favour large dipoles more than r²SCAN's do, so it probably exaggerates differences between layers. The slab's free faces can set its gap. The melt's height is fixed by an assumed volume for each oxide, which the added thickness mostly repeats.", "note": "This is one small glass. Its step scatters from glass to glass by 0.6 to 1.2 V, depending on the layer, so only the mean of many is a prediction. A state's shares are as the DFT code divides it among the atoms, and another division would give other shares.", "zero_of_the_shifts": "The blank only adds HfO₂ to HfO₂, which should shift nothing, yet its vacuum step lies 0.21 ± 0.05 V from that of the stack with no layer, for an unknown cause. So the zero of these shifts is unsure by about that much, and those from the blank were mostly more negative than the measured ones.", "threshold_shift_of_all_cells_V": {"mean": -0.264, "standard_error": 0.068, "cells": 128, "mean_from_the_stack_with_no_layer": -0.051}, "r2SCAN": {"vacuum_step_hafnia_less_silica_eV": -0.711, "slab_gap_eV": 3.643, "highest_filled_state_shares": {"O": 0.95, "Si": 0.0, "Hf": 0.05, "Ta": 0.0}, "lowest_empty_state_shares": {"O": 0.34, "Si": 0.0, "Hf": 0.05, "Ta": 0.61}, "threshold_shift_V": -0.752, "largest_force_left_eV_per_angstrom": 0.085, "dopants": {"Ta": {"effective_coordination_number": 4.46, "oxygen_bond_angstrom": 1.903, "share_of_its_oxygens_on_Si": 0.38, "share_of_its_oxygens_on_Hf": 0.5}}, "Si_O_Si_bridges": 44, "oxygens_on_one_Si": 8, "O_O_bonds": 0}, "structure_from_the_learned_potentials": {"cell_angstrom": [10.5, 10.5, 28.0], "elements": "O Si O Si O O Si Si O Si O Si O O O O Si O O O O Si Si O O O Si O O O O O Si O O O O Si O O O O Si O O Si Si Si O O O Si O O Si O O O O O O Si Si O O O O O Si Si Si Si O O O O O Hf O Hf O Hf O O O O Hf O O O Hf O O O Hf Hf O O O O O Hf O O O Hf O O O O O Hf Hf Hf Hf Hf Hf O O Hf O O O O Hf Hf O Hf O O Hf O Hf O O O O Hf Hf Hf O O O O O O Ta O O Ta O O O O O Ta Ta O", "tags": "11000111100000111010100001100110101010001001010000001100100111111111110012121112111122121221121111122122122212211212212221221212222211112212121111111111111111", "positions_angstrom": [[2.623, 0.333, 12.46], [6.301, 1.924, 12.599], [5.775, 4.204, 5.492], [0.482, 7.724, 6.135], [7.397, 4.171, 7.502], [2.646, 3.53, 9.884], [4.155, 0.008, 11.912], [4.445, 8.329, 13.993], [6.553, 3.472, 12.282], [7.151, 4.893, 6.055], [1.87, 5.605, 8.37], [2.647, 4.184, 8.381], [4.549, 8.046, 6.393], [10.038, 4.964, 7.366], [7.081, 2.408, 9.613], [6.766, 5.273, 10.396], [6.264, 6.673, 9.803], [0.224, 9.252, 5.591], [7.539, 7.686, 9.691], [6.677, 8.81, 7.506], [5.063, 1.332, 11.733], [1.114, 0.074, 6.043], [10.056, 5.0, 5.735], [2.691, 8.866, 8.296], [0.391, 0.531, 7.412], [1.058, 4.72, 11.693], [2.54, 4.166, 11.377], [0.072, 7.45, 7.711], [1.223, 1.496, 5.262], [10.222, 6.039, 9.906], [0.202, 1.414, 12.19], [8.544, 4.627, 5.231], [2.615, 9.086, 9.887], [0.797, 4.043, 5.255], [2.85, 3.223, 12.67], [3.434, 2.932, 5.546], [7.045, 10.275, 9.844], [5.918, 7.465, 7.024], [4.088, 4.281, 7.645], [10.306, 6.548, 5.253], [3.725, 7.208, 13.047], [8.363, 1.619, 7.597], [0.286, 5.98, 8.391], [8.94, 4.69, 11.765], [2.669, 10.062, 6.097], [7.322, 4.806, 11.843], [9.507, 0.617, 8.219], [7.537, 9.067, 8.852], [5.611, 6.534, 8.316], [2.092, 7.518, 6.083], [8.942, 9.605, 8.324], [4.738, 3.371, 6.449], [7.718, 1.209, 11.985], [9.393, 1.094, 9.809], [7.131, 2.637, 7.986], [1.788, 3.089, 7.508], [10.305, 6.849, 12.593], [5.706, 2.26, 7.219], [6.842, 6.506, 6.087], [6.966, 5.894, 12.985], [5.184, 7.335, 10.8], [7.831, 1.126, 10.329], [3.785, 6.905, 11.48], [2.579, 7.664, 10.679], [3.649, 5.323, 11.313], [3.913, 9.906, 10.417], [4.923, 9.498, 12.916], [1.294, 9.94, 10.393], [1.111, 0.089, 11.877], [10.242, 5.628, 11.493], [1.808, 2.898, 5.871], [3.081, 8.616, 6.731], [0.833, 8.037, 15.424], [2.084, 9.079, 22.765], [5.593, 7.977, 19.002], [5.584, 9.077, 22.761], [5.568, 5.458, 19.088], [0.384, 6.844, 18.704], [0.814, 1.466, 14.745], [3.834, 2.679, 22.327], [8.567, 2.046, 14.737], [3.845, 1.412, 18.577], [7.136, 0.352, 16.737], [9.36, 8.148, 18.451], [3.837, 4.149, 20.936], [7.336, 4.148, 20.945], [5.644, 4.46, 17.321], [2.092, 6.636, 22.71], [1.955, 7.982, 18.27], [0.333, 4.152, 20.948], [7.333, 2.675, 22.332], [4.068, 8.09, 17.089], [7.183, 5.963, 17.047], [9.083, 6.635, 22.716], [3.809, 6.8, 18.619], [0.531, 1.367, 18.555], [3.067, 2.891, 15.838], [7.329, 8.546, 17.254], [2.06, 5.498, 19.096], [2.087, 3.828, 22.757], [7.338, 1.422, 20.746], [5.536, 9.436, 17.554], [3.842, 6.677, 20.751], [0.326, 1.426, 20.75], [3.741, 5.282, 17.181], [5.586, 5.266, 21.233], [0.331, 9.397, 20.951], [7.337, 6.675, 20.754], [8.512, 7.507, 14.717], [3.832, 9.397, 20.944], [9.082, 3.826, 22.765], [9.108, 4.556, 17.064], [1.918, 4.259, 17.189], [3.835, 7.928, 22.338], [2.331, 9.178, 16.594], [0.334, 7.93, 22.345], [9.084, 5.267, 21.241], [2.143, 0.279, 19.155], [5.585, 1.383, 22.697], [7.334, 7.927, 22.341], [3.833, 1.422, 20.745], [9.231, 0.408, 18.884], [7.336, 9.394, 20.947], [5.585, 6.633, 22.711], [8.966, 9.808, 17.241], [0.332, 2.679, 22.335], [9.023, 5.561, 18.992], [5.585, 0.011, 21.228], [0.336, 6.678, 20.759], [9.082, 9.078, 22.769], [2.082, 0.014, 21.234], [5.581, 3.825, 22.758], [7.432, 7.094, 18.683], [5.413, 0.169, 19.101], [0.542, 10.388, 17.083], [0.394, 5.681, 17.1], [2.082, 1.387, 22.702], [9.082, 0.015, 21.235], [6.782, 2.049, 15.908], [2.087, 5.268, 21.235], [5.171, 2.511, 17.372], [9.08, 1.384, 22.708], [2.286, 2.741, 18.46], [10.487, 3.076, 17.455], [0.172, 9.618, 12.861], [3.285, 9.03, 14.856], [9.749, 0.942, 13.886], [9.347, 9.914, 14.959], [7.536, 3.343, 17.274], [10.12, 8.1, 14.078], [3.772, 0.118, 17.032], [5.988, 1.644, 14.135], [8.617, 4.99, 15.197], [1.156, 4.344, 15.028], [5.931, 4.568, 15.317], [2.022, 2.923, 14.383], [7.059, 6.085, 14.862], [5.682, 7.602, 14.786]]}, "structure_after_r2SCAN": {"cell_angstrom": [10.5, 10.5, 28.0], "elements": "O Si O Si O O Si Si O Si O Si O O O O Si O O O O Si Si O O O Si O O O O O Si O O O O Si O O O O Si O O Si Si Si O O O Si O O Si O O O O O O Si Si O O O O O Si Si Si Si O O O O O Hf O Hf O Hf O O O O Hf O O O Hf O O O Hf Hf O O O O O Hf O O O Hf O O O O O Hf Hf Hf Hf Hf Hf O O Hf O O O O Hf Hf O Hf O O Hf O Hf O O O O Hf Hf Hf O O O O O O Ta O O Ta O O O O O Ta Ta O", "tags": "11000111100000111010100001100110101010001001010000001100100111111111110012121112111122121221121111122122122212211212212221221212222211112212121111111111111111", "positions_angstrom": [[2.69, 0.497, 12.31], [6.343, 2.033, 12.542], [5.775, 4.204, 5.492], [0.482, 7.724, 6.135], [7.397, 4.171, 7.502], [2.663, 3.534, 9.872], [4.215, 0.167, 11.755], [4.538, 8.492, 13.85], [6.655, 3.578, 12.291], [7.151, 4.893, 6.055], [1.87, 5.605, 8.37], [2.647, 4.184, 8.381], [4.549, 8.046, 6.393], [10.038, 4.964, 7.366], [7.082, 2.416, 9.606], [6.809, 5.278, 10.335], [6.295, 6.688, 9.782], [0.224, 9.252, 5.591], [7.584, 7.679, 9.663], [6.677, 8.81, 7.506], [5.14, 1.483, 11.608], [1.114, 0.074, 6.043], [10.056, 5.0, 5.735], [2.691, 8.866, 8.296], [0.391, 0.531, 7.412], [1.123, 4.771, 11.699], [2.607, 4.259, 11.322], [0.072, 7.45, 7.711], [1.223, 1.496, 5.262], [10.249, 6.068, 9.9], [0.296, 1.642, 12.004], [8.544, 4.627, 5.231], [2.66, 9.234, 9.844], [0.797, 4.043, 5.255], [3.051, 3.346, 12.578], [3.434, 2.932, 5.546], [7.048, 10.272, 9.852], [5.918, 7.465, 7.024], [4.088, 4.281, 7.645], [10.306, 6.548, 5.253], [3.852, 7.26, 13.017], [8.363, 1.619, 7.597], [0.286, 5.98, 8.391], [9.017, 4.754, 11.755], [2.669, 10.062, 6.097], [7.406, 4.898, 11.792], [9.507, 0.617, 8.219], [7.537, 9.067, 8.852], [5.611, 6.534, 8.316], [2.092, 7.518, 6.083], [8.942, 9.605, 8.324], [4.738, 3.371, 6.449], [7.763, 1.272, 11.96], [9.391, 1.091, 9.8], [7.131, 2.637, 7.986], [1.788, 3.089, 7.508], [10.406, 6.977, 12.5], [5.706, 2.26, 7.219], [6.842, 6.506, 6.087], [7.056, 6.105, 12.803], [5.237, 7.424, 10.744], [7.832, 1.132, 10.307], [3.834, 7.03, 11.437], [2.631, 7.888, 10.751], [3.633, 5.475, 11.141], [3.972, 10.092, 10.252], [4.973, 9.606, 12.705], [1.345, 10.131, 10.247], [1.176, 0.3, 11.717], [10.316, 5.695, 11.489], [1.808, 2.898, 5.871], [3.081, 8.616, 6.731], [0.911, 8.295, 15.277], [2.263, 9.327, 22.513], [5.755, 8.216, 18.764], [5.763, 9.325, 22.509], [5.747, 5.71, 18.844], [0.546, 7.071, 18.459], [0.813, 1.708, 14.565], [4.014, 2.928, 22.075], [8.599, 2.295, 14.506], [3.996, 1.644, 18.338], [7.322, 0.588, 16.566], [9.534, 8.378, 18.208], [4.016, 4.397, 20.684], [7.515, 4.396, 20.693], [5.805, 4.703, 17.094], [2.272, 6.884, 22.457], [2.118, 8.217, 18.064], [0.513, 4.4, 20.696], [7.512, 2.923, 22.079], [4.216, 8.326, 16.864], [7.34, 6.205, 16.81], [9.262, 6.883, 22.464], [3.971, 7.037, 18.377], [0.693, 1.612, 18.328], [3.125, 3.0, 15.728], [7.495, 8.776, 17.031], [2.223, 5.733, 18.852], [2.267, 4.076, 22.505], [7.517, 1.671, 20.493], [5.702, 9.659, 17.32], [4.021, 6.925, 20.498], [0.505, 1.674, 20.498], [3.898, 5.508, 16.953], [5.766, 5.514, 20.981], [0.511, 9.646, 20.699], [7.516, 6.924, 20.502], [8.61, 7.773, 14.552], [4.012, 9.645, 20.692], [9.261, 4.075, 22.513], [9.277, 4.791, 16.814], [2.082, 4.483, 16.994], [4.014, 8.177, 22.085], [2.478, 9.442, 16.422], [0.513, 8.179, 22.092], [9.263, 5.516, 20.988], [2.316, 0.496, 18.885], [5.764, 1.632, 22.445], [7.513, 8.176, 22.089], [4.012, 1.67, 20.493], [9.402, 0.636, 18.666], [7.515, 9.643, 20.694], [5.765, 6.881, 22.458], [9.135, 10.039, 17.03], [0.512, 2.928, 22.083], [9.192, 5.798, 18.738], [5.764, 0.259, 20.976], [0.515, 6.926, 20.507], [9.261, 9.327, 22.517], [2.262, 0.263, 20.982], [5.761, 4.073, 22.505], [7.598, 7.333, 18.447], [5.57, 0.414, 18.848], [0.695, 10.645, 16.851], [0.556, 5.906, 16.858], [2.261, 1.636, 22.449], [9.262, 0.263, 20.982], [6.889, 2.251, 15.751], [2.266, 5.516, 20.983], [5.321, 2.763, 17.171], [9.259, 1.632, 22.456], [2.423, 2.98, 18.291], [10.634, 3.305, 17.224], [0.22, 9.831, 12.67], [3.363, 9.228, 14.657], [9.773, 1.173, 13.669], [9.434, 10.155, 14.764], [7.686, 3.6, 17.028], [10.226, 8.324, 13.914], [3.949, 0.355, 16.781], [5.98, 1.725, 14.055], [8.752, 5.233, 14.949], [1.331, 4.569, 14.834], [6.041, 4.83, 15.096], [2.118, 3.084, 14.242], [7.185, 6.332, 14.681], [5.827, 7.874, 14.635]]}, "run_times": ["melt and quench of 2 cells with the learned potential PET-MAD, 64 runs (158 atoms): 1,997 to 5,531 s each on 4 vCPUs (AMD EPYC, Intel Xeon).", "r²SCAN relaxation, 128 runs (158 atoms): 118 to 1,079 s each on 16 vCPUs (AMD EPYC, Intel Xeon).", "HSE06 single point, 4 runs (158 atoms): 459 to 984 s each on 16 vCPUs (AMD EPYC, Intel Xeon)."]}